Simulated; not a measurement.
{"material": "amorphous Ni₅₁Cu₃₀P₁₉", "nominal_atomic_percent": {"Cu": 30.0, "Ni": 51.0, "P": 19.0}, "how_its_cells_were_made": "The learned potential PET-MAD-S 1.6 cooled 6 melts of about 100 atoms (starting temperature 1500 to 1800 K) at 16 to 20 K/ps, with its pressure corrected to DFT's, to 45% of their starting temperature, and then to 300 K in a few ps. VASP, in r²SCAN at one k-point, without spin, then relaxed each glass's atoms and volume at 0 K. So fast a quench leaves more disorder than a real glass has, and the composition may really crystallise or unmix.", "cell": "Number 1 of 6. One cell's values scatter about the glass's.", "atoms_in_the_cell": {"Cu": 29, "Ni": 50, "P": 19}, "structure": {"method": "A learned potential's quench, relaxed in r²SCAN by VASP.", "cubic_cell_side_angstrom": 10.308, "positions_angstrom": {"Cu": [[4.66, 7.99, 5.73], [0.18, 6.37, 9.88], [1.93, 4.11, 7.41], [1.33, 6.48, 7.72], [7.19, 9.48, 9.61], [4.94, 5.41, 9.51], [5.68, 3.9, 7.66], [1.4, 0.18, 0.66], [3.09, 8.15, 7.55], [7.58, 4.14, 6.06], [3.13, 4.25, 3.02], [3.67, 3.13, 8.66], [3.44, 1.46, 0.07], [3.76, 6.25, 1.48], [7.03, 5.21, 0.53], [10.17, 6.5, 5.91], [3.73, 5.74, 7.28], [4.7, 2.22, 2.05], [1.59, 0.19, 3.48], [10.16, 9.3, 2.19], [6.56, 6.52, 2.63], [3.45, 3.87, 0.63], [6.58, 8.46, 4.24], [9.98, 1.37, 2.87], [2.52, 5.67, 9.62], [1.48, 8.4, 9.45], [2.09, 2.19, 2.07], [2.32, 7.18, 5.54], [5.42, 4.47, 2.08]], "Ni": [[7.88, 1.74, 9.46], [8.78, 8.48, 5.7], [9.24, 7.36, 8.04], [3.96, 1.44, 4.28], [6.06, 7.39, 0.29], [6.05, 2.86, 4.13], [9.51, 1.77, 7.57], [1.35, 1.9, 8.91], [8.37, 0.56, 1.22], [5.34, 1.16, 8.68], [4.95, 9.75, 0.28], [0.66, 2.64, 5.89], [5.62, 7.34, 8.1], [4.14, 3.96, 5.45], [5.71, 3.17, 10.14], [7.62, 2.97, 1.41], [0.78, 8.75, 6.98], [0.53, 8.32, 4.31], [0.05, 0.23, 5.36], [2.95, 1.96, 6.58], [10.3, 2.5, 0.69], [6.11, 0.23, 2.5], [6.39, 0.59, 4.95], [9.05, 4.39, 9.92], [8.15, 4.12, 3.6], [7.91, 6.32, 4.78], [8.69, 2.14, 5.01], [7.07, 1.81, 7.07], [4.99, 8.32, 2.3], [7.42, 5.61, 8.37], [5.83, 5.91, 6.14], [8.44, 10.04, 3.78], [7.63, 8.57, 1.8], [4.24, 6.24, 4.04], [2.53, 9.72, 5.52], [2.93, 0.06, 8.45], [2.82, 8.32, 3.36], [9.83, 4.5, 7.54], [10.16, 5.89, 3.52], [4.59, 0.05, 6.52], [8.99, 6.47, 1.5], [1.69, 4.89, 5.09], [0.45, 3.48, 3.45], [3.86, 7.72, 9.76], [9.55, 8.82, 10.24], [9.06, 9.76, 8.0], [3.54, 0.1, 2.19], [1.17, 4.74, 1.32], [1.22, 7.34, 1.6], [6.73, 9.3, 6.99]], "P": [[2.91, 8.66, 1.12], [4.92, 9.33, 8.44], [8.32, 0.28, 6.11], [7.63, 1.7, 3.17], [7.98, 3.47, 8.23], [9.72, 4.34, 5.24], [7.43, 7.2, 6.8], [2.02, 6.28, 3.36], [2.31, 2.79, 4.55], [0.9, 3.97, 9.49], [6.24, 1.17, 0.48], [8.11, 7.18, 9.95], [5.14, 2.13, 6.19], [1.29, 0.62, 7.09], [6.04, 5.0, 4.25], [9.38, 4.28, 1.82], [8.88, 7.79, 3.44], [4.53, 9.63, 4.12], [9.8, 0.67, 9.73]]}}, "density": {"method": "The volume that VASP's r²SCAN gave after the learned potential's quench.", "known_error": "Against 31 measured amorphous metals it was 3% high on average, and its root-mean-square error in a change was 9%.", "g_per_cm3": 8.13}, "resistivity": {"method": "Calculated by the Kubo–Greenwood formula, in r²SCAN without spin, by our plane-wave PAW DFT code, at 500 eV on a shifted 3×3×3 mesh. The formula's delta function is broadened to a half-width of 0.1 eV at 1/e of its height. The conductivity is averaged over the axes. The structure is VASP's relaxed one, with no thermal motion, so the temperature enters only by the Fermi function. Spin–orbit coupling, localisation beyond the cell, and a real sample's impurities, voids and surfaces are left out.", "known_error": "It narrowly missed our bar on 93 measured amorphous metals with under 40% of Mn, Fe and Co. It was about 10% low on average, and the root-mean-square error of the logarithm was 26% (32% among films), against 53% for one constant. By a split made afterwards, the 71 that are based on transition metals give 21% against 28%, with 83% of clearly different pairs in the right order, where our bar is 85%. All ten that measure over 300 µΩ cm came out at 0.4 to 0.7 of that. Only one of the 93 held nitrogen, and none was a boride or phosphide of an early transition metal.", "cautions": ["Some of these results are doubtful; see the notes after them."], "at_300_k_microohm_cm": 137.0, "at_other_broadenings_microohm_cm": {"0.05 eV": 134.0, "0.2 eV": 144.0, "0.4 eV": 148.0}, "notes_on_the_results": {"cautions": ["In this cell, the program found no broadening at which the conductivity is level at 300 K.", "Among the checked alloys that were calculated at 100 to 200 µΩ cm, one constant did as well as this method (22%), so a small difference from another such alloy may not be real."]}}, "density_of_states": {"method": "Our sums over the same levels, in r²SCAN without spin, by our plane-wave PAW DFT code, each broadened by exp(−x²/s²) with s = 0.15 eV, and counting both spins.", "known_error": "It wasn't checked against measurements. A measured Sommerfeld coefficient is larger than the bare one, by the electrons' coupling to vibrations and spins.", "at_the_fermi_level_per_ev_and_atom": 0.49}, "run_times": ["r²SCAN ground state and Kubo–Greenwood sums in our DFT code (98 atoms): 150 s on 16 vCPUs (AMD EPYC)."]}